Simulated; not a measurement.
{"formula": "Ru2MoGa", "space_group": "P4/mmm", "property": "relaxed structure and formation energy", "method": {"name": "r²SCAN", "program": "dft", "known_error": "On alloys and other crystals with few anions or none in our tests, it missed measured formation enthalpies by 0.05 eV per atom and volumes by 1.5% on average. Its competing phases and elements may have used any of our builds. Put on one zero, their energies agreed within 0.13 meV per atom in nine of ten, but about one magnetic run in fifty ended in another state."}, "notes": ["A learned potential took the relaxation's first steps, and DFT finished it. No distortion of lower symmetry was looked for, except any that an order of spins or orbitals brings, so the crystal may be unstable against one.", "The hull is built from a list of measured and predicted phases of these elements, in the same method. Most of those were relaxed by a learned potential and then loosely by DFT, which in a few left the potential's cell as it was.", "In our tests the cohesive energies of 22 transition metals missed by 0.4 eV per atom on average, and a compound carries its elements' errors in proportion.", "The states at the Fermi level are averaged over about 0.1 eV.", "The formation energy is relative to hcp Ru, bcc Mo and α-Ga."], "structure": {"cell": {"a": 2.984, "c": 6.291}, "sites": [["Ru", "2g", 0, 0, 0.2607], ["Mo", "1c", 0.5, 0.5, 0], ["Ga", "1d", 0.5, 0.5, 0.5]], "relaxed_in": "r²SCAN", "before_relaxation": {"source": "a calculated one from the Alexandria database", "space_group": "P4/mmm", "cell": {"a": 3.015, "c": 6.33}, "sites": [["Ru", "2g", 0, 0, 0.2603], ["Mo", "1c", 0.5, 0.5, 0], ["Ga", "1d", 0.5, 0.5, 0.5]]}}, "values": {"formation_energy_eV_per_atom": -0.206, "energy_above_hull_meV_per_atom": 30, "cohesive_energy_eV_per_atom": 5.47, "band_gap_eV": 0.0, "states_at_fermi_level_per_eV_per_atom": 0.57, "unenhanced_sommerfeld_coefficient_mJ_per_K2_per_mol_of_atoms": 1.34, "density_g_per_cm3": 10.9, "volume_Å3_per_atom": 14.01, "magnetic_order": "none", "dimensions_of_bonding": 3, "is_polar": false, "nearest_neighbours_Å": {"Ru–Ga": 2.59, "Ru–Mo": 2.67}, "neighbours": {"Ru": "4 Ga at 2.59 Å, 4 Mo at 2.67 Å and 5 Ru (4 at 2.98 and 1 at 3.01 Å)", "Mo": "8 Ru at 2.67 Å and 4 Mo at 2.98 Å", "Ga": "8 Ru at 2.59 Å and 4 Ga at 2.98 Å"}, "shortest_distances_of_other_pairs_Å": {"Mo–Ga": 3.15}, "lowest_mixture_of_other_formulas": [{"formula": "MoRu4Ga3", "space_group": "I4/mmm", "share_of_atoms": 0.667, "formation_energy_eV_per_atom": -0.337, "structure_is_from": "Alexandria"}, {"formula": "MoRu3", "space_group": "P6_3/mmc", "share_of_atoms": 0.222, "formation_energy_eV_per_atom": -0.05, "structure_is_from": "the Materials Project"}, {"formula": "Mo", "share_of_atoms": 0.111}], "energy_above_that_mixture_meV_per_atom": 30}, "notes_on_the_results": {"notes": ["Another structure of this formula, one built by analogy with a form of Ru₂CrGa, in space group Fm-3m, lies 33 meV per atom above the crystal.", "No lower state came from starting with parallel or opposed spins."]}, "run_times": {"relaxation_and_ground_state": ["The learned potential PET-MAD, first guess at the structure, which DFT may not use (4 atoms): 11 s on 4 vCPUs (AMD EPYC).", "r²SCAN single point, 9 runs: from 5 s (4 atoms, 576 k-points, light settings) to 9 s (8 atoms, 288 k-points, spin-polarised, light settings) on 4 vCPUs (AMD EPYC), summing to 58 s.", "r²SCAN relaxation (4 atoms, 648 k-points, 6 steps): 12 s on 4 vCPUs (AMD EPYC).", "r²SCAN relaxation (4 atoms, 3,584 k-points, 5 steps): 14 s on 16 vCPUs (AMD EPYC).", "r²SCAN single point with band energies (4 atoms, 784 k-points, bands at 337 k-points): 9 s on 4 vCPUs (AMD EPYC).", "Together these used 9.7 vCPU-minutes."]}}